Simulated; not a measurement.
{"formula": "Ca2WO5", "space_group": "P2_1/c", "property": "large polarons", "method": {"name": "r²SCAN, by Fröhlich's model and Feynman's solution of it, from the band masses, the Born charges and the vibrations at Γ", "program": "dft", "known_error": "In our tests on six simple semiconductors and halides, the electrons' coupling lay within 20% of the value that follows from measurements in five (listed by Devreese, arXiv:cond-mat/0004497) and was half of it in CuCl (whose measured phonon we took from memory), and holes, edges of d or f bands and compounds of Pb, Bi or Po weren't tested."}, "notes": ["The values leave out spin–orbit coupling.", "The remaining notes are on the crystal's structure and ground state.", "In a wide-gap oxide of Ti, V, Nb, Ta, Mo or W, the gap in r²SCAN is typically 0 to 15% below the measured edge of absorption, by our tests."], "caution": "Some of these results are doubtful; see the notes after them.", "structure": {"cell": {"a": 7.435, "b": 5.285, "c": 11.062, "beta": 109.11}, "sites": [["Ca", "4e", 0.1542, 0.0812, 0.3137], ["Ca", "4e", 0.3406, 0.5103, 0.1292], ["W", "2a", 0, 0, 0], ["W", "2b", 0.5, 0, 0], ["O", "4e", 0.0055, 0.229, 0.6126], ["O", "4e", 0.1139, 0.7033, 0.6457], ["O", "4e", 0.2511, 0.1277, 0.0003], ["O", "4e", 0.3929, 0.6926, 0.9276], ["O", "4e", 0.4438, 0.1538, 0.8332]], "relaxed_in": "r²SCAN", "starting_structure": "a calculated one from the Materials Project"}, "values": {"electron_frohlich_coupling": null, "electron_polaron_binding_meV": null, "electron_polaron_mass_m_e": null, "hole_frohlich_coupling": null, "hole_polaron_binding_meV": null, "hole_polaron_mass_m_e": null, "mean_longitudinal_polar_phonon_meV": null}, "ground_state": {"method": "r²SCAN", "program": "dft", "energy_above_hull_meV_per_atom": 41, "magnetic_order": "none"}, "notes_on_the_results": {"notes": ["A vibration at Γ is imaginary, at 103i cm⁻¹, so the crystal would distort. That vibration's kinetic energy is 48% W, 41% O and 11% Ca. The model can't be solved with that vibration. ε∞, which doesn't depend on the vibrations, is 4.20.", "The remaining notes are on the crystal's structure and ground state.", "Learned potentials relaxed some other structures of this formula and put them higher, and DFT didn't calculate them, so one may still be lower."]}, "run_times": {"this_property": ["r²SCAN DFPT Γ-point phonons, permittivity and Born charges with their ground state (32 atoms, 24 k-points, further k-points of its own for the field's response): 11 min on 4 vCPUs (Intel Xeon Platinum 8223CL).", "r²SCAN single point with band energies, 7 runs (32 atoms, 24 k-points): from 10 s (bands at 9 k-points) to 38 s (bands at 105 k-points) on 16 vCPUs (Intel Xeon), summing to 2.0 min.", "Together these used 76 vCPU-minutes."]}}